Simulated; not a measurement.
{"material": "amorphous Hf₉₁Si₉ oxide", "family": "optical oxide films and glasses", "design": {"base": "Hf", "second": "Si", "second_percent": 9, "third": null, "third_percent": 0, "fourth": null, "fourth_percent": 0}, "nominal_atomic_percent": {"Hf": 30.33, "O": 66.67, "Si": 3.0}, "method": "One cell of this glass, which learned potentials quenched from the melt and DFT then relaxed. One cell's values scatter about the glass's. Springs kept the hot anions from pairing. So fast a quench leaves more disorder than a real glass has, and the composition may really crystallise or unmix. VASP then calculated the cells in r²SCAN+rVV10 at one k-point, without spin. A cell counts as relaxed if no force is over 0.15 eV/Å. A learned potential proposes how the ions follow a strain or a field, and directions in which it slides are pinned. That can leave one cell's modulus a fifth too high. The moduli are Voigt's averages, an upper bound. Neighbours are counted within 1.32 times the cation's usual distance to its three nearest anions, and their means are over the cations. The mean bond length averages each kind of bond's median. The formation energy is from the elements' crystals and molecules, whose runs had their own cutoff and k-meshes, with no correction. The electrons' responses are plain r²SCAN's. The spectrum is of independent electrons on a finer mesh, with the empty bands raised by HSE06's shift. Tauc's line is fitted where α is 30,000 to 200,000 per cm, and no gap is given where it ends well below the cells' lowest transitions. The index is at 633 nm, from ε∞ in a finite field, with that spectrum's dispersion.", "check_against_measurements": {"summary": "Against measurements on dense films and bulk glasses of oxides and oxynitrides, this method's mean error, and its root-mean-square error in a change, were: density 1% low and 5% (45 cases); Young's modulus 18% low and 21% (29 cases); index 1% high and 3% (34 cases); dielectric constant κ 3% low and 37% (76 cases); Tauc gap 13% low and 23% (31 cases, and 1 with no value). Over amorphous materials of all sorts, they were 1% high and 2% for 50 bond lengths, and 1% high and 13% for 53 coordination numbers. No formation energy or thermal conductivity was compared.", "properties": {"density": {"bar": "met", "least_change_taken_as_resolved": "12%"}, "Young's modulus": {"bar": "missed, with an error in a change of 21% (23% among films), against a bar of 11% and 64% for predicting no change", "least_change_taken_as_resolved": "26%"}, "refractive index": {"bar": "missed, with an error in a change of 4.1% among films, against a bar of 3.5% and 19% for predicting no change", "least_change_taken_as_resolved": "7%"}, "dielectric constant κ": {"bar": "missed, with an error in a change of 37% (45% among films), against a bar of 15% and 90% for predicting no change", "least_change_taken_as_resolved": "57%"}, "Tauc gap": {"bar": "missed, with an error in a change of 23%, against a bar of 9% and 39% for predicting no change", "least_change_taken_as_resolved": "26%"}, "mean bond length": {"bar": "missed, with an error in a change of 2.7% among films, against a bar of 2% and 22% for predicting no change", "least_change_taken_as_resolved": "4%"}, "mean coordination number": {"bar": "missed, with an error in a change of 13% (15% among films), against a bar of 10% and 69% for predicting no change", "least_change_taken_as_resolved": "17%"}}}, "atoms_in_the_cell": {"Hf": 30, "O": 66, "Si": 3}, "density_g_per_cm3": 8.935, "youngs_modulus_gpa": 145.725, "mean_coordination": 6.212, "mean_bond_length_angstrom": 2.078, "formation_energy_ev_per_atom": -3.664, "bulk_modulus_gpa": 119.941, "shear_modulus_gpa": 56.156, "failures": [], "structure_from_the_learned_potential": {"cubic_cell_side_angstrom": 10.664, "positions_angstrom": {"Hf": [[9.024, 2.648, 7.333], [5.288, 8.056, 9.181], [0.335, 2.19, 1.681], [3.534, 0.154, 7.584], [0.495, 9.531, 7.408], [9.915, 6.381, 7.331], [5.823, 8.55, 5.899], [9.496, 10.259, 0.172], [8.906, 8.798, 4.742], [1.482, 4.362, 5.783], [10.334, 7.08, 10.538], [4.035, 3.262, 9.209], [4.846, 7.979, 2.611], [10.587, 5.764, 3.271], [4.146, 5.406, 4.379], [2.622, 6.965, 7.606], [5.844, 2.573, 6.301], [3.392, 1.963, 3.443], [7.399, 5.209, 5.124], [8.044, 10.332, 7.814], [7.344, 2.242, 0.161], [0.965, 9.509, 3.015], [2.533, 8.24, 0.49], [0.63, 1.284, 5.241], [2.498, 4.647, 1.472], [4.702, 0.275, 0.324], [6.256, 0.504, 3.179], [7.279, 5.004, 9.056], [8.436, 2.732, 3.376], [5.745, 4.737, 1.702]], "O": [[0.403, 4.276, 1.798], [1.924, 5.167, 3.746], [7.142, 4.355, 0.33], [10.507, 3.122, 8.693], [1.872, 9.94, 8.94], [0.524, 8.828, 0.561], [5.798, 9.339, 3.775], [6.773, 8.78, 7.944], [4.257, 4.344, 0.326], [9.751, 0.69, 6.947], [4.091, 3.84, 2.951], [2.293, 2.681, 5.008], [8.048, 3.1, 9.087], [10.42, 0.081, 2.0], [6.575, 7.043, 1.754], [2.599, 10.366, 0.669], [8.083, 0.571, 9.762], [4.022, 6.147, 2.17], [0.987, 5.295, 7.754], [6.646, 2.825, 2.289], [1.45, 6.465, 0.795], [1.713, 0.467, 6.72], [0.019, 7.764, 3.578], [2.033, 8.48, 6.618], [6.616, 0.298, 1.17], [9.169, 6.06, 9.249], [7.573, 7.209, 5.292], [8.562, 8.397, 0.298], [8.281, 8.704, 2.853], [4.634, 10.061, 6.208], [8.817, 4.803, 3.689], [6.301, 6.547, 9.759], [10.594, 3.046, 6.081], [2.431, 3.405, 7.708], [3.32, 7.329, 9.505], [5.483, 4.48, 5.709], [5.196, 1.718, 4.582], [1.928, 0.495, 3.729], [10.434, 2.299, 3.59], [4.642, 7.321, 4.587], [9.012, 2.281, 1.323], [7.563, 9.797, 5.798], [0.622, 7.517, 8.633], [9.3, 6.488, 1.63], [1.997, 4.119, 10.063], [4.67, 8.73, 0.651], [7.237, 1.452, 7.298], [4.674, 10.069, 9.128], [8.071, 0.869, 3.79], [0.423, 1.051, 10.445], [7.783, 3.115, 5.42], [9.743, 9.629, 8.913], [4.37, 0.661, 2.297], [9.714, 8.236, 6.611], [10.595, 5.72, 5.435], [5.601, 4.094, 8.289], [2.327, 2.54, 1.738], [4.436, 1.888, 7.509], [6.14, 5.345, 3.573], [4.629, 7.494, 7.334], [3.042, 5.611, 6.126], [10.579, 10.028, 4.794], [3.0, 1.445, 9.612], [8.301, 5.036, 7.106], [2.749, 8.496, 2.512], [5.382, 2.037, 10.263]], "Si": [[1.22, 3.886, 8.674], [8.085, 7.622, 1.687], [1.853, 0.424, 10.086]]}}, "structure_relaxed_by_dft": {"cubic_cell_side_angstrom": 10.647, "positions_angstrom": {"Hf": [[9.01, 2.631, 7.319], [5.272, 8.029, 9.187], [0.344, 2.188, 1.67], [3.529, 0.133, 7.579], [0.489, 9.529, 7.388], [9.874, 6.389, 7.292], [5.81, 8.525, 5.898], [9.48, 10.254, 0.191], [8.873, 8.847, 4.725], [1.462, 4.373, 5.757], [10.312, 7.076, 10.5], [4.029, 3.25, 9.19], [4.836, 7.976, 2.617], [10.56, 5.771, 3.24], [4.142, 5.398, 4.374], [2.611, 6.956, 7.591], [5.835, 2.593, 6.328], [3.408, 1.967, 3.452], [7.396, 5.206, 5.097], [8.026, 10.302, 7.819], [7.332, 2.229, 0.159], [1.001, 9.496, 3.056], [2.517, 8.217, 0.492], [0.649, 1.298, 5.246], [2.5, 4.638, 1.476], [4.696, 0.267, 0.329], [6.247, 0.516, 3.182], [7.283, 4.99, 9.045], [8.435, 2.708, 3.376], [5.74, 4.742, 1.69]], "O": [[0.385, 4.257, 1.781], [1.907, 5.158, 3.72], [7.153, 4.333, 0.338], [10.499, 3.099, 8.672], [1.881, 9.91, 8.928], [0.523, 8.816, 0.497], [5.801, 9.324, 3.772], [6.765, 8.735, 7.953], [4.25, 4.33, 0.328], [9.731, 0.685, 6.936], [4.096, 3.841, 2.946], [2.293, 2.704, 4.995], [8.044, 3.092, 9.071], [10.447, 0.05, 2.015], [6.559, 7.036, 1.743], [2.597, 10.341, 0.678], [8.059, 0.56, 9.743], [4.014, 6.142, 2.159], [0.954, 5.284, 7.727], [6.647, 2.798, 2.294], [1.426, 6.456, 0.824], [1.711, 0.493, 6.737], [0.006, 7.768, 3.569], [2.044, 8.487, 6.601], [6.608, 0.285, 1.168], [9.123, 6.075, 9.214], [7.581, 7.207, 5.273], [8.547, 8.382, 0.277], [8.266, 8.711, 2.828], [4.619, 10.039, 6.185], [8.809, 4.78, 3.665], [6.246, 6.488, 9.767], [10.57, 3.056, 6.066], [2.442, 3.424, 7.69], [3.297, 7.303, 9.495], [5.483, 4.496, 5.694], [5.189, 1.725, 4.592], [1.955, 0.5, 3.756], [10.428, 2.282, 3.583], [4.643, 7.307, 4.584], [9.0, 2.203, 1.32], [7.522, 9.793, 5.81], [0.608, 7.503, 8.586], [9.28, 6.482, 1.621], [1.991, 4.127, 10.046], [4.66, 8.707, 0.64], [7.225, 1.446, 7.286], [4.686, 10.05, 9.113], [8.075, 0.838, 3.813], [0.424, 1.043, 10.435], [7.769, 3.109, 5.404], [9.735, 9.625, 8.91], [4.365, 0.656, 2.298], [9.67, 8.259, 6.599], [10.556, 5.734, 5.411], [5.608, 4.054, 8.244], [2.332, 2.538, 1.747], [4.421, 1.871, 7.503], [6.131, 5.353, 3.556], [4.61, 7.484, 7.333], [3.024, 5.616, 6.106], [10.589, 10.018, 4.825], [2.997, 1.444, 9.609], [8.274, 5.03, 7.083], [2.76, 8.486, 2.518], [5.375, 2.031, 10.244]], "Si": [[1.217, 3.886, 8.654], [8.066, 7.619, 1.67], [1.853, 0.415, 10.076]]}}, "run_times": ["melt and quench on the learned potential PET-MAD-S 1.6 (with VASP's single points, to correct its pressure), 6 runs (99 atoms): 4,457 to 7,037 s each on 4 vCPUs (AMD EPYC, Intel Xeon).", "r²SCAN+rVV10 relaxation in VASP, 6 runs (99 atoms): 257 to 619 s each on 16 vCPUs (AMD EPYC, Intel Xeon).", "r²SCAN response to a field in VASP, 4 runs (99 atoms): 782 to 2,155 s each on 16 vCPUs (AMD EPYC, Intel Xeon).", "r²SCAN+rVV10 force constants in VASP, 4 runs (99 atoms): 511 to 1,377 s each on 16 vCPUs (AMD EPYC, Intel Xeon).", "r²SCAN+rVV10 elastic constants in VASP, 5 runs (99 atoms): 797 to 1,665 s each on 16 vCPUs (AMD EPYC, Intel Xeon).", "HSE06 levels in VASP, 4 runs (99 atoms): 162 to 368 s each on 16 vCPUs (AMD EPYC, Intel Xeon).", "r²SCAN optical spectrum in VASP, 4 runs (99 atoms): 736 to 934 s each on 16 vCPUs (AMD EPYC).", "r²SCAN+rVV10 elastic constants in VASP, with no result: 864 s on 16 vCPUs (AMD EPYC)."]}